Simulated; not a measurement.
{"material": "amorphous Si₇₁Ge₁₅Al₁₄ oxide", "nominal_atomic_percent": {"Al": 4.78, "Ge": 5.12, "O": 65.87, "Si": 24.23}, "how_its_cells_were_made": "The learned potential PET-MAD-S 1.6 cooled 6 melts of about 99 atoms (starting temperature 3900 to 4400 K) at 86 to 97 K/ps, with its pressure corrected to DFT's, to 45% of their starting temperature, and then to 300 K in a few ps. VASP, in r²SCAN+rVV10 without spin, then relaxed each glass's atoms and volume at 0 K. Springs kept the hot anions from pairing. So fast a quench leaves more disorder than a real glass has, and the composition may really crystallise or unmix.", "cells": 6, "density": {"method": "The volume that VASP's r²SCAN+rVV10 gave after the learned potential's quench.", "known_error": "It was 4% from the measured density (root mean square) in 45 oxide glasses and dense films.", "g_per_cm3": 2.51}, "thermal_conductivity": {"method": "Calculated by the harmonic theory of Allen and Feldman, in r²SCAN+rVV10 without spin, by our plane-wave PAW DFT code. That relaxed each cell's atoms again at its volume, to 0.003 eV/Å, and found its force constants by perturbation theory, at 500 eV and Γ. They were interpolated to 4×4×4 wavevectors, with the long-ranged forces of the Born charges. A mode's diffusivity sums its couplings to the others by the heat flux, and we gave that sum's delta function a Gaussian's standard deviation of 1.4 to 1.5 meV, which is four spacings of the lower half of the modes. The modes have Bose–Einstein statistics, and the structure is frozen at every temperature. Anharmonicity, the long free paths of sound waves, any electrons' heat and a film's interfaces are left out.", "known_error": "It usually reads low, and it failed its check on films. For about 55 bulk oxide glasses at room temperature, it gave a median 0.8 of the measured value, and 0.65 to 1.1 for eight in ten. About a quarter of those were measured as diffusivities, which we multiplied by our own heat capacities. For 19 oxide and nitride films the median was 0.8 too, but that range was 0.5 to 1.6, and it predicted the changes between one laboratory's films no better than assuming none. In–Zn and In–Ga–Zn oxides read 0.45 to 0.75, and no oxide of Hf or Zr could be checked. Other temperatures are nearly unchecked, and the cold values can be much lower still, as Si₃N₄'s was at 100 K.", "numerical_tests": "In tests on three to fourteen oxide cells each, other k-points, a higher cutoff or HSE06 moved the value at 300 K by under 2%. Twice the atoms moved Al₂O₃'s by 2%, and SiO₂'s by −1 ± 8%. VASP's force constants, with our own sum, agreed within 3% in two cells.", "cautions": ["Some of these results are doubtful; see the notes after them."], "at_300_k_w_per_m_k": 0.813, "its_standard_error_over_the_cells": 0.02, "by_cell_at_300_k_w_per_m_k": {"1": 0.744, "2": 0.807, "3": 0.83, "4": 0.818, "5": 0.887, "6": 0.79}, "thermal_diffusivity_at_300_k_mm2_per_s": 0.474, "by_temperature_w_per_m_k": {"100 K": 0.439, "150 K": 0.587, "200 K": 0.687, "250 K": 0.759, "300 K": 0.813, "400 K": 0.887, "500 K": 0.934, "600 K": 0.966}, "notes_on_the_results": {"cautions": ["In cell 2, some interpolated modes away from Γ are imaginary, and are left out.", "In cell 2, halving or doubling the Gaussian changes the value at 300 K by 39%.", "In cell 2, halving or doubling the Gaussian changes the value at 100 K by 64%."]}}, "minimum_thermal_conductivity": {"method": "Cahill and Pohl's formula, for comparison, with the speeds of sound from Voigt's averages of VASP's r²SCAN+rVV10 elastic constants. For those a learned potential proposed how the ions follow a strain.", "known_error": "For about 75 oxides and nitrides, the value at 300 K was a median 1.0 times the measured one, and 0.7 to 1.6 for eight in ten. Such cells' Young's moduli average about a fifth under the measured ones, so the speeds are probably a tenth low.", "longitudinal_and_transverse_speeds_km_per_s": [5.35, 3.13], "at_300_k_w_per_m_k": 0.95, "at_high_temperature_w_per_m_k": 1.1}, "thermodynamics": {"method": "Our harmonic sums over the same r²SCAN+rVV10 modes of our DFT code, at constant volume.", "known_error": "They weren't checked against measurements. They leave out anharmonicity, expansion, the glass transition and the configurational entropy.", "heat_capacity_j_per_g_k": {"100 K": 0.252, "150 K": 0.391, "200 K": 0.506, "250 K": 0.603, "300 K": 0.683, "400 K": 0.805, "500 K": 0.887, "600 K": 0.942}, "vibrational_entropy_at_300_k_j_per_k_and_mole_of_atoms": 14.9, "zero_point_energy_mev_per_atom": 99.1}, "vibrations": {"method": "Our sums over the same harmonic r²SCAN+rVV10 modes and Allen–Feldman diffusivities of our DFT code, with the cells pooled. A participation ratio is 1 where all atoms share a mode's energy equally.", "known_error": "They weren't checked against measurements. In four cells of various glasses, VASP's wavenumbers agreed within about 5 cm⁻¹ (root mean square). So small a cell describes the lowest band poorly, and overstates a localised mode's participation ratio.", "columns": ["per cent of the modes", "their mean diffusivity in mm²/s", "per cent of the conductivity at 300 K", "their mean participation ratio at Γ", "per cent of the infrared intensity at Γ, by the Born charges of every cell"], "by_wavenumber_per_cm": {"0 to 100": [6.6, 0.997, 22.3, 0.47, 0.1], "100 to 200": [12.1, 0.713, 28.5, 0.48, 0.5], "200 to 300": [13.3, 0.496, 20.2, 0.45, 2.3], "300 to 400": [13.0, 0.353, 12.6, 0.45, 5.1], "400 to 500": [10.5, 0.276, 7.0, 0.42, 8.3], "500 to 600": [6.0, 0.226, 2.7, 0.31, 4.3], "600 to 700": [6.2, 0.234, 2.4, 0.28, 4.4], "700 to 800": [6.8, 0.202, 1.8, 0.27, 6.3], "800 to 900": [5.5, 0.101, 0.6, 0.17, 6.6], "900 to 1000": [4.1, 0.09, 0.3, 0.09, 16.4], "1000 to 1100": [8.0, 0.181, 0.8, 0.19, 29.3], "1100 to 1200": [6.4, 0.267, 0.7, 0.19, 14.0], "1200 to 1300": [1.5, 0.197, 0.1, 0.08, 2.3]}}, "dielectric_response": {"method": "Perturbation theory in r²SCAN+rVV10 by our DFT code, on a shifted 2×2×2 mesh, with the ions' part from the harmonic modes at Γ. One soft mode can dominate that part in a cell, so these are medians over every cell.", "known_error": "These weren't themselves checked against measurements. In 356 oxide cells both constants were a median 2% above those of a method in VASP, whose static constant erred by about 25% against measured oxides. That one was 1.6 to 1.8 times too high for five of nine films with much La or Zr, and only 0.4 to 0.6 of the four highest measured constants, those of Nb₂O₅, SrTa₂O₆, LaLuO₃ and a bismuth borate.", "electronic_dielectric_constant": 2.28, "static_dielectric_constant": 4.46, "mean_born_charges_e": {"Al": 2.69, "Ge": 3.13, "O": -1.61, "Si": 3.19}}, "run_times": ["r²SCAN+rVV10 relaxation, perturbation theory with a field and Allen–Feldman sums in our DFT code, 6 runs (97 to 102 atoms): 350 to 559 s each on 16 vCPUs (AMD EPYC)."]}